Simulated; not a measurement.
{"formula": "MgZrZn6", "space_group": "Amm2", "property": "Bader charges", "method": {"name": "r²SCAN, with Bader's analysis of the density", "program": "our DFT code", "known_error": "In our tests on over 100 crystals, our DFT code's and VASP's mean charges of an element differed by 0.01 e in the median, and by about 0.3 e at most, in perchlorates, where our DFT code's match a calculation with all the electrons."}, "notes": ["Sites are numbered by element in the order of the structure's list, and are given only where an element's atoms differ by 0.05 e or more.", "A Bader charge is not an oxidation state: in a salt it's usually smaller, and in an alloy it also counts how the atoms share the space.", "Our own script averages the atoms' charges, and gives any maximum of the density on a bond between two like atoms of a non-metal or metalloid to those atoms.", "Electrons between the atoms, as in an electride, count as an atom's unless the density has a maximum there."], "values": {"mean_charges_e": {"Mg": 1.57, "Zr": 1.28, "Zn": -0.47}, "charges_of_unlike_sites_e": {"Zn1": -0.29, "Zn2": -0.33, "Zn3": -0.56, "Zn4": -0.55}, "mean_basin_volumes_Å3": {"Mg": 6.1, "Zr": 15.7, "Zn": 17.7}}, "structure": {"cell": {"a": 4.257, "b": 6.428, "c": 9.339}, "sites": [["Mg", "2a", 0, 0, 0], ["Zr", "2b", 0.5, 0, 0.2546], ["Zn", "2a", 0, 0, 0.4492], ["Zn", "2b", 0.5, 0, 0.8038], ["Zn", "4d", 0, 0.2057, 0.7242], ["Zn", "4e", 0.5, 0.2051, 0.5321]], "relaxed_in": "r²SCAN", "starting_structure": "a calculated one from the Alexandria database"}, "ground_state": {"method": "r²SCAN", "program": "our DFT code", "energy_above_hull_meV_per_atom": 57, "magnetic_order": "none"}, "run_times": {"this_property": ["Our DFT code, r²SCAN single point with Bader charges (8 atoms, 672 k-points): 46 s on 4 vCPUs (AMD EPYC)."]}}